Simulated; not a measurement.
{"formula": "NiRh5Zn6", "space_group": "Immm", "property": "electric field gradients and quadrupole couplings", "method": {"name": "r²SCAN", "program": "our DFT code", "known_error": "In our tests on 74 crystals, 83 quadrupole couplings of various elements lay typically 10% from the measured ones, and within 25% four times in five, though small ones can be far off."}, "notes": ["The gradients are for atoms at rest. Vzz is the tensor's principal value of largest size. A coupling is the size of eQVzz/h, for the isotope's tabulated quadrupole moment Q (Stone, IAEA, INDC(NDS)-0833, 2021). A site's number counts its element's sites in the structure's order.", "The gradient at Ni is less sure than the known error says. In our repeats of gradients over 0.3 × 10²¹ V/m² that passed our other checks, our DFT code's and VASP's sizes differed by over a quarter at 17 of 48 sites of Ni and 12 of 44 of Ir, against 4% of all others."], "caution": "Some of these results are doubtful; see the notes after them.", "values": {"sites": {"Ni": {"Vzz_1e21_V_per_m2": 0.6, "asymmetry": 0.71, "isotope": "61Ni", "quadrupole_coupling_size_MHz": 2.35, "highest_NQR_line_MHz": 1.27}, "Rh1": {"Vzz_1e21_V_per_m2": 2.41, "asymmetry": 0.44}, "Rh2": {"Vzz_1e21_V_per_m2": null}, "Rh3": {"Vzz_1e21_V_per_m2": -1.21, "asymmetry": 0.5}, "Zn1": {"Vzz_1e21_V_per_m2": 1.4, "asymmetry": 0.87, "Vzz_axis": "along a", "isotope": "67Zn", "quadrupole_coupling_size_MHz": 4.13, "highest_NQR_line_MHz": 1.12}, "Zn2": {"Vzz_1e21_V_per_m2": 1.24, "asymmetry": 0.1, "Vzz_axis": "along its bonds to Ni and Rh", "isotope": "67Zn", "quadrupole_coupling_size_MHz": 3.64, "highest_NQR_line_MHz": 1.09}}}, "structure": {"cell": {"a": 4.191, "b": 5.944, "c": 12.574}, "sites": [["Ni", "2a", 0, 0, 0], ["Rh", "2d", 0.5, 0, 0.5], ["Rh", "4i", 0, 0, 0.3335], ["Rh", "4j", 0.5, 0, 0.165], ["Zn", "4h", 0, 0.2542, 0.5], ["Zn", "8l", 0, 0.2476, 0.1651]], "relaxed_in": "r²SCAN", "starting_structure": "a calculated one from the Alexandria database"}, "ground_state": {"method": "r²SCAN", "program": "our DFT code", "energy_above_hull_meV_per_atom": 0, "magnetic_order": "none"}, "notes_on_the_results": {"notes": ["In 10²¹ V/m², Vzz comes out as −0.51 (asymmetry 0.60) at Rh2. That isn't given as a value, since it changes much with the k-points.", "At Ni, Rh1 and Rh3, a coarser mesh of k-points may change the gradient by up to a quarter, or by 0.04 × 10²¹ V/m² where it is small.", "Where the asymmetry is near 1, Vzz's sign and axis say little."]}, "run_times": {"this_property": ["Our DFT code, r²SCAN single point with electric field gradients (12 atoms, 1,125 k-points): 22 s on 16 vCPUs (AMD EPYC).", "Our DFT code, r²SCAN single point with electric field gradients (12 atoms, 540 k-points): 35 s on 4 vCPUs (AMD EPYC).", "Together these used 8.2 vCPU-minutes."]}}